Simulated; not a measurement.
{"formula": "Sc3Ag3Sb4", "space_group": "I-43d", "property": "electric field gradients and quadrupole couplings", "method": {"name": "r²SCAN", "program": "dft", "known_error": "In our tests on 74 crystals, 83 quadrupole couplings of various elements lay typically 10% from the measured ones, and within 25% four times in five, though small ones can be far off."}, "notes": ["The gradients are for atoms at rest. Vzz is the tensor's principal value of largest size. A coupling is the size of eQVzz/h, for the isotope's tabulated quadrupole moment Q (Stone, IAEA, INDC(NDS)-0833, 2021).", "Spin–orbit coupling is left out, which can move the gradients at and beside Sb. In our tests it moved some heavy elements' by next to nothing, and Bi's in Bi₂Se₃ by over half."], "caution": "The crystal's structure or ground state is in some doubt; see the notes after the results.", "structure": {"cell": {"a": 9.662}, "sites": [["Sc", "12a", 0.375, 0, 0.25], ["Ag", "12b", 0.875, 0, 0.25], ["Sb", "16c", 0.0894, 0.0894, 0.0894]], "relaxed_in": "r²SCAN", "starting_structure": "a guess, made by putting other elements into a known structure and scaling its cell"}, "values": {"sites": {"Sc": {"Vzz_1e21_V_per_m2": 0.28, "asymmetry": 0.0, "isotope": "45Sc", "quadrupole_coupling_size_MHz": 1.5, "highest_NQR_line_MHz": 0.321}, "Ag": {"Vzz_1e21_V_per_m2": -0.45, "asymmetry": 0.0}, "Sb": {"Vzz_1e21_V_per_m2": -13.7, "asymmetry": 0.0, "Vzz_axis": "along ⟨111⟩", "isotope": "121Sb", "quadrupole_coupling_size_MHz": 180, "highest_NQR_line_MHz": 54.1}}}, "ground_state": {"method": "r²SCAN", "program": "dft", "energy_above_hull_meV_per_atom": 221, "magnetic_order": "none"}, "notes_on_the_results": {"notes": ["Among the atoms of Sb, Vzz lies along 4 different directions.", "By Löwdin's projections, Sb's p orbital along the axis of Vzz holds 1.41 electrons, and the two across it 1.27 each on average. These counts move charge from anions to cations, so they compare only between sites with like neighbours, and to about 0.03 electron. In our tests an imbalance of under 0.2 electron followed the gradient poorly.", "The remaining notes are on the crystal's structure and ground state.", "Without spin–orbit coupling, a narrow gap in r²SCAN of a compound of Sb, Te, Hg or Tl can be too wide as well as too narrow."]}, "run_times": {"this_property": ["r²SCAN single point with electric field gradients (20 atoms, 5×5×5 k-mesh): 24 s on 4 vCPUs (AMD EPYC).", "r²SCAN single point (20 atoms, 5×5×5 k-mesh): 36 s on 4 vCPUs (AMD EPYC).", "Together these used 4.0 vCPU-minutes."]}}